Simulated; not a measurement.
{"formula": "SnS2", "space_group": "P6_3mc", "property": "point defect", "of": {"defect": "P on S's site", "site": ["S", "2a", 0, 0, 0.1227]}, "method": {"name": "HSE06 supercell at one k-point, with the atoms held where r²SCAN+rVV10 left them after a search in PBEsol, and corrected for its size", "program": "VASP 6.6.1, with our DFT code for the band gap and the permittivities, and pydefect 0.10.1 for the correction", "known_error": "Only two deep acceptors' levels were checked, which were 0.06 and 0.13 eV deeper than measured."}, "notes": ["Charges from +3 to −1 were calculated, in a supercell of 54 atoms whose images lie 11.0 Å apart. There, at one mean-value k-point, away from Γ, VASP relaxed 16 defect structures with PBEsol, and then, with r²SCAN+rVV10, the best at each charge that the defect held. A relaxation stops, often at its first step in the second functional, once it is predicted to gain under 4 meV more in the first or 8 meV in the second, and that gain is counted. One that runs out of steps may have up to 50 meV left. The size correction (after Kumagai and Oba) uses a static permittivity of 5.5 to 16.8 by axis. Of two sites it is on the one that is lowest at a charge of −1, by 0.02 eV in PBEsol. Its other charges were started only there, and on another site its levels may differ.", "The remaining notes are on the crystal's structure and ground state.", "The gap in r²SCAN+rVV10 is typically 20 to 30% too narrow, by our tests."], "caution": "Some of these results are doubtful; see the notes after them.", "values": {"host_band_gap_eV": 2.15, "stable_charges": [3, -1], "further_charges_may_be_stable": true, "transition_levels": [{"charges": "+3/-1", "above_valence_band_eV": 1.22, "below_conduction_band_eV": 0.93}]}, "structure": {"cell": {"a": 3.661, "c": 11.943}, "sites": [["Sn", "2b", "1/3", "2/3", 0], ["S", "2a", 0, 0, 0.1227], ["S", "2b", "1/3", "2/3", 0.3774]], "relaxed_in": "r²SCAN+rVV10", "starting_structure": "a calculated one from the Materials Project"}, "ground_state": {"method": "r²SCAN+rVV10", "program": "our DFT code", "energy_above_hull_meV_per_atom": 0, "magnetic_order": "none"}, "notes_on_the_results": {"notes": ["VASP then ran HSE06 on five of the defect's structures and on the perfect cell, with the atoms held. Those are the states that were stable in r²SCAN or might become so, and the hybrid hasn't tested any other charge. The valence-band top is the perfect cell's highest level, moved by r²SCAN's step from its k-point to the true top, and the gap of 2.2 eV is HSE06's by our DFT code. These values leave out spin–orbit coupling, which hardly changes the ground state's gap.", "As the Fermi level rises through the gap, the defect's charge goes from +3 to −1. (+3/−1) lies 1.22 eV above the valence-band top and 0.93 eV below the conduction-band bottom. It takes more than one electron at once (negative U), and there the charge +2 lies 0.14 eV higher, +1 lies 0.08 eV higher and 0 lies 0.05 eV higher.", "Counting from the valence-band top, the study from r²SCAN+rVV10's energies, in the same gap, has (+3/0) at 1.19 eV; (0/−1) at 1.20 eV.", "At a charge of −1, it has 3 Sn at 2.56 Å, where S had 3 Sn at 2.57 Å. At a charge of +3, it has 2 S at 2.12 to 2.15 Å, where S had 3 Sn at 2.57 Å (of which 3 Sn are now 3.16 to 3.97 Å away), and lies 1.5 Å off the site.", "At a charge of −1 at least one starting structure didn't settle, or rearranged the whole cell, and is left out.", "No charge more positive than +3 was calculated, though it may reach one, so a level may be missing. Only the nearest neighbours are listed, so longer bonds may be left out."]}, "run_times": {"this_property": ["Our DFT code, r²SCAN single point, 2 runs (6 atoms): 9 s (98 k-points) and 13 s (400 k-points) on 4 vCPUs (Intel Xeon).", "Our DFT code, r²SCAN single point with band energies, 4 runs (6 atoms): from 7 s (192 k-points, bands at 4 k-points) to 19 s (98 k-points, bands at 64 k-points) on 4 vCPUs, summing to 45 s.", "Our DFT code, HSE06 single point with band energies (6 atoms, 98 k-points, bands at 4 k-points): 38 s on 16 vCPUs (AMD EPYC).", "Our DFT code, r²SCAN DFPT Γ-point phonons, permittivity and Born charges with their ground state (6 atoms, 192 k-points, further k-points of its own for the field's response): 18 s on 16 vCPUs (AMD EPYC).", "pydefect, finite-size charge corrections, 21 runs: 2 to 3 s each on 4 vCPUs, summing to 50 s.", "Its runs, timed or not, include those on the perfect crystal, and the semilocal search for the defect's structures."]}}